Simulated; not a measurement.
{"formula": "Rb2GeO2S", "space_group": "P-1", "property": "Bader charges", "method": {"name": "r²SCAN, with Bader's analysis of the density", "program": "our DFT code", "known_error": "In our tests on over 100 crystals, our DFT code's and VASP's mean charges of an element differed by 0.01 e in the median, and by about 0.3 e at most, in perchlorates, where our DFT code's match a calculation with all the electrons."}, "notes": ["A Bader charge is not an oxidation state: in a salt it's usually smaller, and in an alloy it also counts how the atoms share the space.", "Our own script averages the atoms' charges, and gives any maximum of the density on a bond between two like atoms of a non-metal or metalloid to those atoms.", "The remaining notes are on the crystal's structure and ground state.", "The gap in r²SCAN is typically 20 to 30% too narrow, by our tests."], "caution": "The crystal's structure or ground state is in some doubt; see the notes after the results.", "structure": {"cell": {"a": 6.783, "b": 6.643, "c": 7.242, "alpha": 74.01, "beta": 68.94, "gamma": 70.52}, "sites": [["Rb", "2i", 0.1096, 0.143, 0.2047], ["Rb", "2i", 0.4129, 0.5562, 0.2635], ["Ge", "2i", 0.3786, 0.0283, 0.6872], ["O", "2i", 0.3705, 0.8992, 0.4949], ["O", "2i", 0.436, 0.839, 0.8874], ["S", "2i", 0.1161, 0.3183, 0.7306]], "relaxed_in": "r²SCAN", "starting_structure": "a calculated one from the Open Quantum Materials Database"}, "values": {"mean_charges_e": {"Rb": 0.85, "Ge": 2.07, "O": -1.33, "S": -1.11}, "mean_basin_volumes_Å3": {"Rb": 27.8, "Ge": 9.9, "O": 18.5, "S": 38.4}}, "ground_state": {"method": "r²SCAN", "program": "our DFT code", "energy_above_hull_meV_per_atom": 14, "magnetic_order": "none"}, "notes_on_the_results": {"notes": ["The remaining notes are on the crystal's structure and ground state.", "The crystal's relaxation moved far from the starting structure."]}, "run_times": {"this_property": ["Our DFT code, r²SCAN single point with Bader charges (12 atoms, 150 k-points): 8 s on 16 vCPUs (Intel Xeon)."]}}